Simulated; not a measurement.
{"defect": "O in place of C", "place": "0.1 Å into the amorphous SiO₂ from interface 2, the C face, (000-1), of 4H-SiC under SiO₂", "stack": "SiO₂ on the polar faces of 4H-SiC", "series": ["O on the C site of 4H-SiC in a stack of SiO₂ on the polar faces of 4H-SiC, by its depth at interface 2, the C face, (000-1), of 4H-SiC under SiO₂"], "model": "The clean cell has 282 atoms and is 11.1 × 11.1 Å in the plane. It repeats 15 Å of 4H-SiC and 11 Å of amorphous SiO₂, with no vacuum. In the plane the 4H-SiC has r²SCAN's lattice constant (a = 3.078 Å). The film is one small, fully bonded network of about 2.2 g/cm³, which stands in for the glass. Interface 1 has 11 Si–O bonds to the film, with one C adatom on three Si. Interface 2 has eight C–Si and three C–O bonds to the film. The cell is one of 48 networks that were annealed by switching bonds under a model of springs, with eight H atoms on chosen sorts of site. The learned potential PET-MAD relaxed the lowest, and r²SCAN chose among eight for a low energy, a clean gap, a small field in the channel and a usual density. The cell was aged until 47 anneals and pushes with PET-MAD proposed nothing that r²SCAN put 0.01 eV lower. r²SCAN then relaxed its atoms and its period. A real interface has many local structures, and this is only one.", "method": "Plane-wave PAW DFT in our DFT code, with waves that fade out about a cutoff of 510 eV and end at 561, the one k-point (¼, ¼, ¼) and 0.01 eV of Gaussian smearing. The meta-GGA r²SCAN and the screened hybrid HSE06 each relaxed all the atoms, at a fixed lattice. The learned potential PET-MAD, which knows no charge, relaxed 52 starts near this site and proposed 26 forms. Rough neutral single points, and then the relaxed states' orbitals, suggested which charges could be stable with the Fermi level between about -1.6 and 4.7 eV on HSE06's scale below. No charge past ±4 was tried, nor past ±2 in a cell that differs from the clean one only by an O atom or an added H. r²SCAN relaxed the likeliest forms, and some that were built by rule, with the charge +4, +2, +1 or 0. In each charge that it held, it also relaxed any new form among the lowest two that another learned potential found from those forms and 32 or more distortions. That search had two rounds, whose starts and forms are counted together, repeats included. The second had more and other distortions, and handed up to twice as many forms to r²SCAN. HSE06 relaxed the lowest of them and further starts, with the charge +2, +1 or 0. Each charge's lowest state was then solved again, in every functional, with a free spin and a search for lower electronic states. A charge counts only if it stays at the defect. Its periodic images are removed by this study's own solution of Komsa and Pasquarello's model, with a Gaussian charge and a fitted dipole between layers of calculated permittivity, lined up at the far atoms. As a check, HSE06 relaxed each state again in a cell of twice the area, without that search. A layer's band edges are calculated apart, in the same functional on a k-mesh, and lined up by the potential at its inner atoms. They are the bulk material's, and lack a thin layer's confinement, though a monolayer's are those of the lone sheet. A crystal's have r²SCAN's shift from spin–orbit coupling, which nothing else has, and a glass's lie in the tails of its bands. No energy has vibrations or temperature.", "known_errors": "Against 10 measured levels of dangling bonds at Si and SiC under SiO₂, HSE06 was 0.58 eV off on average (28% of the gap). That failed our check, as it did no better between like cases than predicting no change. On Si its +1/0 levels were on average 0.31 eV too low (28%), and its 0/−1 levels 0.13 eV too high (12%). On SiC those of a C adatom over a second-layer C, which may not be the measured centre, were 2.01 eV too high (62%). On the hollow site, which was tried afterwards, its +1/0 level was 0.43 eV too low (13%), and its 0/−1 level 0.92 eV too high (28%). Against 46 measured levels of main-group defects in bulk crystals, placed in the middle of such stacks' channels, HSE06 gave a value for 43, and was 0.13 eV off on average (7% of the gap). That missed our marks, but beat predicting no change between like cases. Against 24 measured levels of transition metals placed likewise, HSE06 was 0.18 eV off on average (13% of the gap). That passed our check. Against 9 measured levels in insulators, which are less surely assigned, HSE06 gave a value for 7, and was 0.54 eV off on average (8% of the insulator's calculated gap), mostly too low. That missed our marks, but beat predicting no change between like cases. Against 36 measured valence offsets at insulators, HSE06 was 0.73 eV off on average (36% of their size), mostly too low. That missed our marks, but beat predicting no change between like cases. HSE06's isotropic hyperfine couplings were a median of 22% from 9 measured ones. That missed our marks, but beat predicting no change between like cases. This stack's HSE06 barrier for holes from 4H-SiC into amorphous SiO₂, at its (0001) face, is 0.64 eV (23%) under the median of 4 laboratories' measurements, which span 1.1 eV. This stack's HSE06 barrier for electrons from the valence edge of 4H-SiC into amorphous SiO₂, at its (0001) face, is 0.72 eV (12%) under one laboratory's measurement. A 4×4 k-mesh moved r²SCAN's formation energies of seven defects by up to 0.03 eV (about 1%) in a stack on Si that is 12 Å wide, and a Si vacancy's by 0.18 eV (about 5%) in one of 11 Å. The search for forms had one round unless the method says two, and it can miss a lower one, above all in a glass. After one round, a harder search put some charge over 0.1 eV lower in r²SCAN in 18 of 70 random defects, by 0.55 eV on average (19% of those formation energies) and up to 1.3. After two, a third round did so in 8 of 50 others, by 0.47 eV on average (23% of those formation energies) and up to 1.0. A state with fewer than two unpaired electrons had our DFT code's light search for lower electronic states, and its standard one lowered none of 180 such states. In 139 defects, VASP's r²SCAN levels on the same structures differed by 0.02 eV on average (0.8% of the first layer's HSE06 gap).", "notes": ["The defect may have further levels in its own layer's wider gap, since a charge whose orbital lies in the bands of 4H-SiC can't be kept on it here."], "conventions": "Edges, levels and orbitals count from each functional's own valence edge of 4H-SiC, where that layer comes nearest to the defect. A formation energy has the Fermi level there, and exchanges atoms with O₂ molecules and graphite. A solid element has its r²SCAN structure, a dense k-mesh, and no spin unless it's Cr, Mn, Fe, Co or Ni. Atoms keep their numbers in the clean stack. The near atoms' places count from the defect's centre, with z across the layers. Each is at its periodic image nearest that, so a bond may cross the cell's edge. An IAO charge is an atom's charge in our DFT code's intrinsic atomic orbitals. A distortion includes any shift of whole layers against each other, which so small a cell can exaggerate.", "the_site_in_the_clean_stack_in_HSE06": {"atoms": [{"atom": "C8", "bonds_angstrom": ["Si 1.878", "Si 1.887", "Si 1.900", "Si 1.904"], "bond_angles_degrees": [106.5, 107.2, 108.1, 108.5, 109.5, 116.7], "iao_charge": -1.1}]}, "band_edges_eV": {"HSE06": {"4H-SiC": {"valence": 0.0, "conduction": 3.13}, "amorphous SiO₂": {"valence": -2.34, "conduction": 5.13}}, "HISS": {"4H-SiC": {"valence": 0.0, "conduction": 3.67}, "amorphous SiO₂": {"valence": -2.66, "conduction": 5.89}}, "TASK": {"4H-SiC": {"valence": 0.0, "conduction": 2.96}, "amorphous SiO₂": {"valence": -2.1, "conduction": 6.4}}, "r²SCAN": {"4H-SiC": {"valence": 0.0, "conduction": 2.6}, "amorphous SiO₂": {"valence": -1.91, "conduction": 4.46}}, "G₀W₀ from HSE06, in the bulk crystal, on HSE06's scale, with no like correction to the defect's levels": {"known_error": "G₀W₀'s edges aren't shown to be better than the hybrids'. It has no vertex terms or vibrations, its gap of Si is 1.41 eV, or 26% over the 1.12 measured at room temperature, and a start from r²SCAN made seven crystals' gaps 6 to 15% narrower.", "4H-SiC": {"valence": -0.68, "conduction": 3.01}}}, "lowest held charges as the Fermi level rises through the gap of 4H-SiC": {"HSE06": ["+2", "+1", "0"], "HISS": ["+2", "+1", "0"], "TASK": ["+2", "+1", "0"], "r²SCAN": ["+2", "+1", "0"]}, "charge_transition_levels": [{"charges": "+2/+1", "eV": {"HSE06": 1.7, "HISS": 1.97, "TASK": 1.57, "r²SCAN": 1.29}, "against 4H-SiC": {"in the gap": ["HSE06", "HISS", "TASK", "r²SCAN"]}, "in_HSE06": {"both_charges_can_be_the_lowest": true, "mass_weighted_distortion_angstrom_root_u": 2.1, "from the edges of 4H-SiC, eV": {"over_valence": 1.7, "under_conduction": 1.43}, "from the edges of amorphous SiO₂, eV": {"over_valence": 4.04, "under_conduction": 3.43}, "at the fixed atoms of charge +2": {"vertical_level_eV": 2.25, "relaxation_energy_eV": 0.54}, "at the fixed atoms of charge +1": {"vertical_level_eV": 1.0, "relaxation_energy_eV": 0.71}, "eV in a cell of twice the area": 1.72}}, {"charges": "+1/0", "eV": {"HSE06": 1.83, "HISS": 2.14, "TASK": 1.67, "r²SCAN": 1.49}, "against 4H-SiC": {"in the gap": ["HSE06", "HISS", "TASK", "r²SCAN"]}, "in_HSE06": {"both_charges_can_be_the_lowest": true, "mass_weighted_distortion_angstrom_root_u": 8.5, "note": "The two charges differ in their bonds, so the distortion and any relaxation energy include that rebonding, which may have a barrier.", "from the edges of 4H-SiC, eV": {"over_valence": 1.83, "under_conduction": 1.31}, "from the edges of amorphous SiO₂, eV": {"over_valence": 4.17, "under_conduction": 3.3}, "at the fixed atoms of charge +1": {"vertical_level_eV": 2.92, "relaxation_energy_eV": 1.1}, "at the fixed atoms of charge 0": {"vertical_level_eV": 0.23, "relaxation_energy_eV": 1.6}, "eV in a cell of twice the area": 1.79}}], "U = E(q+1) + E(q−1) − 2E(q), in eV, by q": {"+1": {"HSE06": 0.12, "HISS": 0.17, "TASK": 0.09, "r²SCAN": 0.2}}, "charge_states": [{"charge": "+2", "formation_energy_eV": {"HSE06": -3.85, "HISS": -4.5, "r²SCAN": -3.19}, "in_HSE06": {"net_spin_moment_mu_B": 0, "atoms": [{"atom": "O283", "bonds_angstrom": {"Si209": 1.828, "Si21": 1.885, "Si26": 1.988}, "bond_angles_degrees": [111.7, 112.1, 112.9], "iao_charge": -0.78}], "new_bonds_angstrom": {"Si21–O283": 1.88, "Si26–O283": 1.99, "Si209–O283": 1.83}, "largest_move_of_a_host_atom_angstrom": {"within 5 Å": 0.31, "beyond": 0.08}, "localised_orbitals": [{"eV": 1.99, "spin": "both", "filling": 0.0, "share_on_the_near_atoms": 0.53, "largest_shares": {"Si20": 0.24, "O283": 0.08, "Si26": 0.05, "C35": 0.04}}], "included_correction_for_periodic_images_eV": 0.45, "near_atoms_angstrom": {"O283": [0.18, 0.97, 0.62], "Si209": [0.23, 1.16, -1.2], "Si20": [-0.32, -1.31, 1.35], "O273": [-1.07, 0.45, -1.77], "O228": [1.71, 0.7, -1.53], "C7": [1.06, -2.23, 0.57], "C3": [-2.06, -1.57, 0.77], "Si21": [-1.15, 2.03, 1.43], "Si26": [1.97, 1.27, 1.44], "O256": [-2.3, -1.86, -0.61], "Si195": [1.48, -2.31, -1.33], "O237": [0.19, 2.69, -1.58], "O275": [0.32, -2.0, -2.39], "H185": [-2.85, 1.38, -0.24], "C10": [3.12, 0.0, 0.79], "C4": [-2.79, 1.41, 0.86], "Si196": [3.13, 0.03, -1.08]}}, "change of HSE06's formation energy in a cell of twice the area, eV": -0.05, "higher_forms_without_the_electronic_search": {"r²SCAN": [{"eV_higher": 0.31, "net_spin_moment_mu_B": 0, "new_bonds_angstrom": {"Si20–O283": 1.93, "Si21–O283": 1.87, "Si26–O283": 1.89}}]}}, {"charge": "+1", "formation_energy_eV": {"HSE06": -2.15, "HISS": -2.53, "r²SCAN": -1.9}, "in_HSE06": {"net_spin_moment_mu_B": 1, "atoms": [{"atom": "O283", "bonds_angstrom": {"Si209": 1.757, "Si21": 1.829, "Si26": 1.906}, "bond_angles_degrees": [115.2, 117.3, 118.6], "iao_charge": -0.81}, {"atom": "Si20", "bonds_angstrom": {"C7": 1.884, "C35": 1.898, "C3": 1.899}, "bond_angles_degrees": [109.1, 116.5, 117.0], "iao_charge": 0.73, "iao_charge_in_the_clean_stack": 1.03}], "new_bonds_angstrom": {"Si21–O283": 1.83, "Si26–O283": 1.91, "Si209–O283": 1.76}, "largest_move_of_a_host_atom_angstrom": {"within 5 Å": 0.25, "beyond": 0.14}, "hirshfeld_spins": {"Si20": 0.41, "O283": 0.09}, "hyperfine_couplings_MHz": [{"atom": "Si20", "isotope": "Si-29", "isotropic": -358.1, "principal_values": [-493.3, -291.1, -290.0]}, {"atom": "O283", "isotope": "O-17", "isotropic": -168.0, "principal_values": [-189.5, -157.4, -157.1]}, {"atom": "C7", "isotope": "C-13", "isotropic": 12.8, "principal_values": [8.2, 8.7, 21.4]}, {"atom": "C35", "isotope": "C-13", "isotropic": 8.2, "principal_values": [4.4, 4.6, 15.6]}], "localised_orbitals": [{"eV": 1.26, "spin": "up", "filling": 1.0, "share_on_the_near_atoms": 0.56, "largest_shares": {"Si20": 0.36, "O283": 0.1, "C7": 0.06, "C35": 0.06}}, {"eV": 2.75, "spin": "down", "filling": 0.0, "share_on_the_near_atoms": 0.51, "largest_shares": {"Si20": 0.22, "O283": 0.08, "Si26": 0.06, "Si21": 0.04}}], "included_correction_for_periodic_images_eV": 0.12, "near_atoms_angstrom": {"O283": [0.26, 1.23, 0.51], "Si209": [0.28, 1.29, -1.24], "Si20": [-0.3, -1.24, 1.37], "O273": [-1.01, 0.53, -1.8], "O228": [1.76, 0.81, -1.58], "C7": [1.07, -2.28, 0.6], "Si26": [1.94, 1.28, 1.41], "Si21": [-1.12, 2.05, 1.39], "C3": [-2.08, -1.6, 0.82], "O256": [-2.28, -1.83, -0.59], "Si195": [1.49, -2.32, -1.29], "O275": [0.31, -2.06, -2.36], "H185": [-2.85, 1.37, -0.24], "C10": [3.11, 0.01, 0.78], "C4": [-2.78, 1.41, 0.85], "O237": [0.2, 2.81, -1.69], "Si196": [3.12, 0.06, -1.08], "C35": [-0.26, -1.08, 3.26]}}, "change of HSE06's formation energy in a cell of twice the area, eV": -0.03, "higher_forms_without_the_electronic_search": {"r²SCAN": [{"eV_higher": 0.14, "net_spin_moment_mu_B": 1, "new_bonds_angstrom": {"Si20–O283": 1.93, "Si21–O283": 1.84, "Si209–O283": 1.76}}, {"eV_higher": 0.26, "net_spin_moment_mu_B": 1, "new_bonds_angstrom": {"Si20–O283": 1.82, "Si21–O283": 1.88, "Si26–O283": 1.83}}, {"eV_higher": 0.33, "net_spin_moment_mu_B": 1, "new_bonds_angstrom": {"Si20–O283": 1.87, "Si26–O283": 1.94, "Si209–O283": 1.77}}]}}, {"charge": "0", "formation_energy_eV": {"HSE06": -0.32, "HISS": -0.39, "r²SCAN": -0.42}, "in_HSE06": {"net_spin_moment_mu_B": 0, "atoms": [{"atom": "O283", "bonds_angstrom": {"Si209": 1.624, "Si20": 1.66}, "bond_angles_degrees": [164.7], "iao_charge": -0.91}], "new_bonds_angstrom": {"Si20–O283": 1.66, "Si209–O283": 1.62}, "largest_move_of_a_host_atom_angstrom": {"within 5 Å": 0.35, "beyond": 0.2}, "localised_orbitals": [{"eV": 0.47, "spin": "both", "filling": 1.0, "share_on_the_near_atoms": 0.53, "largest_shares": {"Si21": 0.2, "Si26": 0.19, "O283": 0.09, "C41": 0.06}}], "included_correction_for_periodic_images_eV": 0.0, "near_atoms_angstrom": {"O283": [0.0, 0.0, 0.0], "Si209": [0.22, 0.83, -1.38], "Si20": [-0.28, -1.19, 1.13], "O273": [-1.06, 0.43, -2.21], "O228": [1.77, 0.66, -1.8], "C7": [1.07, -2.35, 0.6], "Si21": [-0.88, 1.98, 1.57], "Si26": [1.75, 1.33, 1.54], "C3": [-2.07, -1.64, 0.79], "O237": [0.15, 2.42, -1.31], "H185": [-2.63, 1.37, -0.16], "O256": [-2.31, -1.85, -0.63], "Si195": [1.45, -2.38, -1.3], "C4": [-2.63, 1.39, 0.94], "C10": [3.02, 0.03, 0.81], "O275": [0.32, -1.99, -2.43], "Si196": [3.07, 0.0, -1.07]}}, "change of HSE06's formation energy in a cell of twice the area, eV": -0.07, "higher_forms_without_the_electronic_search": {"r²SCAN": [{"eV_higher": 0.04, "net_spin_moment_mu_B": 0, "new_bonds_angstrom": {"Si20–O273": 1.7, "Si20–O283": 2.07, "Si21–O283": 1.71, "Si26–O283": 1.71, "Si208–Si209": 2.4}, "broken_bonds_angstrom": {"Si208–O273": 3.12}}, {"eV_higher": 0.13, "net_spin_moment_mu_B": 0, "new_bonds_angstrom": {"Si20–O283": 1.83, "Si21–O283": 1.81, "Si26–O283": 1.84}}, {"eV_higher": 0.32, "net_spin_moment_mu_B": 0, "new_bonds_angstrom": {"Si20–Si209": 2.51, "Si21–O283": 1.69, "Si26–O283": 1.68}}]}}], "to_add_to_HSE06's_formation_energies_eV": {"with C from 4H-SiC that is in equilibrium with the element Si": -0.55, "with O from amorphous SiO₂ that is in equilibrium with the element Si": 4.29}, "charges_tried_and_not_held": {"r²SCAN": {"+4": "a hole lay in the stack's own filled states, wholly or in part"}}, "agreement_of_the_functionals": {"formation_energies_of_one_sign": "3 of 3"}, "run_times": ["r²SCAN relaxation in our DFT code, 9 runs (282 atoms): 48 to 543 s each on 16 vCPUs (AMD EPYC, Intel Xeon).", "search of the defect's forms with the learned potential PET-MAD, 2 runs (282 atoms): 244 to 409 s each on 16 vCPUs (Intel Xeon).", "r²SCAN single point with a search for lower states in our DFT code (282 atoms): 100 s on 16 vCPUs (AMD EPYC).", "r²SCAN rough single points on the proposed forms in our DFT code, 6 runs (282 atoms): 49 to 138 s each on 16 vCPUs (AMD EPYC, AMD EPYC 9755, Intel Xeon 6975P-C).", "r²SCAN relaxation in our DFT code, 11 runs (282 atoms): 11 to 26 s each on one H100.", "relaxations with a learned potential, and not DFT, 6 runs (282 atoms): 4 to 14 s each on one shared H100.", "r²SCAN single point with a search for lower states in our DFT code, 3 runs (282 atoms): 11 to 17 s each on one H100.", "HSE06 relaxation in our DFT code (282 atoms): 221 s on 16 vCPUs (AMD EPYC).", "HSE06 single point with a search for lower states in our DFT code (282 atoms): 29 s on one H200.", "HSE06 relaxation in our DFT code, 7 runs (282 to 564 atoms): 14 to 60 s each on one H100.", "HSE06 single point with a search for lower states in our DFT code, 7 runs (282 atoms): 30 to 34 s each on one H100.", "HISS single point with a search for lower states in our DFT code, 3 runs (282 atoms): 45 to 47 s each on one H100.", "HISS single point with a search for lower states in our DFT code (282 atoms): 53 s on one H200.", "TASK single point with a search for lower states in our DFT code, 3 runs (282 atoms): 11 to 13 s each on one H100.", "TASK single point with a search for lower states in our DFT code (282 atoms): 84 s on 16 vCPUs (AMD EPYC).", "HSE06 relaxation in our DFT code (564 atoms): 32 s on one H200."]}